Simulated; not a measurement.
{"formula": "Ga2SbAs", "space_group": "P-4m2", "property": "Pockels effect", "method": {"name": "r²SCAN perturbation theory for χ⁽²⁾, the Raman tensors and the Born charges, and r²SCAN+rVV10 finite displacements for the vibrations at Γ, in a clamped cell at 0 K and at low optical frequency", "program": "The DFT code, with our own scripts for combining those by Veithen, Gonze and Ghosez's formula", "known_error": "The error of these figures isn't known, since our tests against measurement counted no such run."}, "notes": ["If spin–orbit coupling, which this response leaves out, makes the real gap narrower than r²SCAN's is without it, the electrons' response is probably larger, and if it closes or inverts the gap these values don't hold.", "The remaining notes are on the crystal's structure and ground state.", "The ground state's two gaps alone don't show whether spin–orbit coupling has inverted the bands.", "With spin–orbit coupling a gap in r²SCAN+rVV10 is usually too narrow, unless the bands are inverted, so it needn't be nearer the real one than the gap without."], "caution": "Some of these results are doubtful; see the notes after them.", "structure": {"cell": {"a": 4.157, "c": 5.88}, "sites": [["Ga", "2g", 0, 0.5, 0.2672], ["Sb", "1a", 0, 0, 0], ["As", "1c", 0.5, 0.5, 0.5]], "relaxed_in": "r²SCAN+rVV10", "starting_structure": "an ordered model of a disordered alloy, made by putting other elements into a structure from the Materials Project or the Crystallography Open Database and relaxing it with the learned potential PET-OMat"}, "values": {"largest_r_pm_per_V": null, "largest_n3r_pm_per_V": null, "largest_n3r_over_the_permittivity_along_the_field_pm_per_V": null}, "ground_state": {"method": "r²SCAN+rVV10", "program": "dft", "energy_above_hull_meV_per_atom": 35, "magnetic_order": "none"}, "notes_on_the_results": {"notes": ["This run failed a check, so its figures are only in these notes, as calculated, and aren't given as values. In r²SCAN+rVV10 the least direct gap is only 0.30 eV, which is too small for us to rely on a response of third order.", "The electrons' response keeps r²SCAN's own gap, which is about 0.3 eV on its k-mesh, though a mesh can miss the band edges. The cell is clamped, as above its acoustic resonances, so the part that a piezoelectric strain adds is left out.", "r in pm/V, with its electrons' and its ions' parts in brackets, and x, y and z along a, b and c: r₅₁ = −3.99 (−5.79, +1.80), r₁₃ = −3.76 (−5.85, +2.10), and symmetry gives the rest.", "The largest coefficient for any polarisation of the light and direction of the field is 4.52 pm/V, for light polarised at θ = 53° from z and φ = 0° from x, and a field at θ = 58° from z and φ = 0° from x. The clamped permittivity along that field is 15.9.", "Of that coefficient, taken as positive, the electrons give +6.70 pm/V and the ions −2.18. The ions' largest parts come from the vibrations at 245 cm⁻¹ (−1.59 pm/V, with its kinetic energy 54% on Ga and 37% on As) and 248 cm⁻¹ (−0.66 pm/V, with 54% on Ga and 37% on As).", "The electrons' refractive index n at low frequency is 3.770 for light polarised across c and 3.791 along it. A field E changes the refractive index n by −n³rE/2.", "The product n³r reaches 244 pm/V, for about the same light and field as r.", "The ratio of n³r to the clamped permittivity along the field reaches 15.3 pm/V, for about the same light and field as r.", "The remaining notes are on the crystal's structure and ground state.", "In r²SCAN+rVV10, a gap as narrow as this crystal's is often half the real one, or less."]}, "run_times": {"this_property": ["r²SCAN DFPT Raman tensors and χ⁽²⁾ with their ground state (4 atoms, 144 k-points, 1,521-point k-mesh for the density and further k-points of its own for the field's response): 5.7 min on 16 vCPUs (AMD EPYC).", "r²SCAN+rVV10 finite-difference Γ-point phonons with their ground state (4 atoms, 392 k-points): 18 s on 16 vCPUs (AMD EPYC).", "r²SCAN DFPT permittivity and Born charges with their ground state (4 atoms, 392 k-points, 4,400-point k-mesh for the density and further k-points of its own for the field's response): 1.7 min on 4 vCPUs (AMD EPYC).", "Together these used 1.7 vCPU-hours."]}}